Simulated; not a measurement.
{"formula": "Er2CdGe2", "space_group": "P4/mbm", "property": "orbital make-up of the electronic states", "method": {"name": "r²SCAN, with Löwdin's projections of the states", "program": "our DFT code", "known_error": "In our tests on 61 crystals, our DFT code and VASP agreed within 0.05 eV on a centre and 1 point on a share nine times in ten, but another choice of orbitals often changes a share by 10 to 60% of itself, and typically moves a centre by 0.1 eV, or by 0.3 for an early metal's d and 0.7 for a metal's p."}, "notes": ["Our DFT code projects the states on free atoms' orbitals, made orthogonal by Löwdin's method, and our own script averages over energy, so counts and shares are approximate.", "A shell's centre is the mean energy of the middle 80% of its filled states, over all its element's atoms, and its marks are the means around their 10% and 90% points. Its count includes its share of the bonds, so a formally empty shell has one too.", "In our tests against measurement (in arXiv:1505.05245 and arXiv:2007.11150), r²SCAN put the d states of Zn and Cd 1.6 to 3.2 eV too high.", "Energies are from the Fermi level, and states are counted down to −17 eV. A shell may have gaps between its marks, so its centre is a mean and needn't be a level. Weight in a distant band can pull a mark far out, and the centre too.", "Densities of states are of both spins, and are converged to about 5%, except beside narrow peaks and in dips. Those at the Fermi level are averaged over about 0.1 eV, so beside a steep edge they take in its tail.", "The rest of the states lies in shells that aren't named, such as most elements' outer s, or in no orbital, as between the atoms. Most metals' empty p shells aren't projected on, so their neighbours' counts and shares take in part of that weight.", "The d shell of Er is wide enough to take in part of the neighbours' states, so its weight in the filled states and at the Fermi level can be too high.", "The remaining notes are on the crystal's structure and ground state.", "Er is calculated as trivalent, with its 4f electrons held in the core, so their moment and levels are left out. Its PAW file is pslibrary's, regenerated with an added f projector that was set by agreement with VASP."], "structure": {"cell": {"a": 7.218, "c": 4.142}, "sites": [["Er", "4g", 0.1781, 0.6781, 0], ["Cd", "2b", 0, 0, 0.5], ["Ge", "4h", 0.3782, 0.8782, 0.5]], "relaxed_in": "r²SCAN", "starting_structure": "a calculated one from the Materials Project"}, "values": {"filled_shells": {"Er 5d": {"electrons_per_atom": 2.3, "centre_eV": -2.52, "lower_mark_eV": -7.8, "upper_mark_eV": -0.5}, "Cd 4d": {"electrons_per_atom": 9.9, "centre_eV": -9.28, "lower_mark_eV": -9.6, "upper_mark_eV": -8.9}, "Ge 4s": {"electrons_per_atom": 1.4, "centre_eV": -9.08, "lower_mark_eV": -10.9, "upper_mark_eV": -5.1}, "Ge 4p": {"electrons_per_atom": 3.2, "centre_eV": -3.03, "lower_mark_eV": -6.5, "upper_mark_eV": -1.1}}, "states_at_the_fermi_level_per_eV_per_atom": 0.27, "mean_states_per_eV_per_atom_in_ranges_from_the_fermi_level": {"−1.5 to 0 eV": 0.43, "−0.3 to 0 eV": 0.26, "0 to 0.3 eV": 0.26, "0 to 1.5 eV": 0.38}, "shares_at_the_fermi_level_percent": {"Er 5d": 69, "Ge 4p": 21, "Cd 4d": 1, "Ge 4s": 1, "the rest": 9}, "states_at_the_fermi_level_per_eV_per_atom_of_its_element": {"Er 5d": 0.47, "Cd 4d": 0.013, "Ge 4s": 0.004, "Ge 4p": 0.14}}, "ground_state": {"method": "r²SCAN", "program": "our DFT code", "energy_above_hull_meV_per_atom": 0, "magnetic_order_without_4f_moments": "none"}, "notes_on_the_results": {"notes": ["Within 1.5 eV of the Fermi level the density of states, per eV and atom and averaged over about 0.1 eV, is highest (0.87) at the upper end of that range. Within 1.5 eV of the Fermi level it is lowest (0.21) at +0.40 eV."]}, "run_times": {"this_property": ["Our DFT code, r²SCAN single point with density of states (10 atoms, 225 k-points, 1,296-point k-mesh for the density of states): 15 s on 16 vCPUs (AMD EPYC)."]}}